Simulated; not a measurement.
{"formula": "Tl2CeBiSe4", "space_group": "P2/m", "property": "relaxed structure and formation energy", "method": {"name": "r²SCAN+rVV10", "program": "dft"}, "notes": ["A learned potential took the relaxation's first steps, and DFT finished it. No distortion of lower symmetry was looked for, except any that an order of spins or orbitals brings, so the crystal may be unstable against one.", "The hull is built from a list of measured and predicted phases of these elements, in the same method. Most of those were relaxed by a learned potential and then loosely by DFT, which in a few left the potential's cell as it was.", "Without spin–orbit coupling, which lowers free atoms of Tl, Pb, Bi and Po, the cohesive energy is too high.", "A label such as Tl1 counts that element's sites, in the structure's order.", "The formation energy is relative to hcp Tl, fcc Ce, rhombohedral Bi and trigonal Se.", "Our list of phases has no other structure of this formula, so none was compared.", "r²SCAN leaves the 4f electron of trivalent Ce at the Fermi level, which can make an insulator a metal. A partly filled 4f shell has several states in r²SCAN, and a calculation can end in one that is up to 0.1 eV per atom above the lowest.", "Beside the open 4f shell of trivalent Ce, Eu or Yb, the gap in r²SCAN+rVV10 usually opens at the 4f levels, and was 4 to 8 times too narrow in our tests on five oxides.", "r²SCAN+rVV10 can choose the wrong magnetic order, or give one to a crystal that really has none.", "The moment on Ce is the spin alone, without the orbital moment, which opposes the spin and is usually larger."], "caution": "Some of these results are doubtful; see the notes after them.", "structure": {"cell": {"a": 7.432, "b": 4.292, "c": 7.986, "beta": 108.1}, "sites": [["Tl", "1a", 0, 0, 0], ["Tl", "1e", 0.5, 0.5, 0], ["Ce", "1f", 0, 0.5, 0.5], ["Bi", "1g", 0.5, 0, 0.5], ["Se", "2m", 0.2395, 0, 0.715], ["Se", "2n", 0.2626, 0.5, 0.2841]], "relaxed_in": "r²SCAN+rVV10", "before_relaxation": {"source": "a calculated one from the Alexandria database", "space_group": "P2/m", "cell": {"a": 7.481, "b": 4.346, "c": 8.094, "beta": 108.1}, "sites": [["Tl", "1a", 0, 0, 0], ["Tl", "1e", 0.5, 0.5, 0], ["Ce", "1f", 0, 0.5, 0.5], ["Bi", "1g", 0.5, 0, 0.5], ["Se", "2m", 0.2348, 0, 0.7106], ["Se", "2n", 0.2614, 0.5, 0.2873]]}}, "values": {"formation_energy_eV_per_atom": -1.037, "energy_above_hull_meV_per_atom": 4, "cohesive_energy_eV_per_atom": 3.84, "band_gap_eV": 0.2, "gap_is_direct": false, "least_direct_gap_eV": 0.38, "density_g_per_cm3": 7.36, "volume_Å3_per_atom": 30.27, "magnetic_order": "ferromagnetic", "kind_of_order_is_decided_in_this_method": false, "net_moment_μB_per_formula_unit": 1.0, "dimensions_of_bonding": 3, "is_polar": false, "nearest_neighbours_Å": {"Bi–Se": 2.96, "Ce–Se": 2.97, "Tl–Se": 3.28}, "neighbours": {"Tl1": "6 Se (4 at 3.29 and 2 at 3.30 Å) [TlSe₆ octahedron, angles 81 to 99°]", "Tl2": "6 Se (2 at 3.28 and 4 at 3.29 Å) [TlSe₆ octahedron, angles 81 to 99°]", "Ce": "6 Se (4 at 2.97 and 2 at 2.98 Å) [CeSe₆ octahedron]", "Bi": "6 Se (2 at 2.96 and 4 at 2.97 Å) [BiSe₆ octahedron]", "Se1": "1 Bi at 2.96 Å, 2 Ce at 2.97 Å and 3 Tl (2 at 3.29 and 1 at 3.30 Å)", "Se2": "2 Bi at 2.97 Å, 1 Ce at 2.98 Å and 3 Tl (1 at 3.28 and 2 at 3.29 Å)"}, "lowest_mixture_of_other_formulas": [{"formula": "TlBiSe2", "space_group": "R-3m", "share_of_atoms": 0.5, "formation_energy_eV_per_atom": -0.505, "structure_is_from": "the Materials Project"}, {"formula": "TlCeSe2", "space_group": "R-3m", "share_of_atoms": 0.5, "formation_energy_eV_per_atom": -1.577, "structure_is_by_analogy": true}], "energy_above_that_mixture_meV_per_atom": 4}, "notes_on_the_results": {"notes": ["Another state ties with parallel spins, which are shown by convention.", "Through its 6 Se, Tl1 shares edges with 6 Tl, 4 Ce and 2 Bi, and corners with 6 Bi. Through its 6 Se, Tl2 shares edges with 6 Tl, 2 Ce and 4 Bi, and corners with 6 Ce. Through its 6 Se, Ce shares edges with 6 Tl, 2 Ce and 4 Bi, and corners with 6 Tl. Through its 6 Se, Bi shares edges with 6 Tl, 4 Ce and 2 Bi, and corners with 6 Tl.", "The magnetic order is undecided, since the lowest states are too close to rank with confidence.", "The band gap runs from the top of the valence bands at the zone-boundary point k = (0.5, 0.5, 0) in the majority spin to the bottom of the conduction bands at Γ in the other. The least direct gap within one spin lies at the zone-boundary point k = (0.5, 0.5, −0.5). The calculation leaves out spin–orbit coupling, which may narrow or close its gap. In our tests on 266 insulators with bismuth, it took 0.45 eV off the gap in the median, and up to 1.7. Here k is in the reciprocal axes of the conventional cell.", "Its bands and formation energy have no values with spin–orbit coupling, since the further runs for that didn't find the crystal's gap again, even without the coupling. Those runs have no gap, with the coupling or without it."], "on_the_method": {"known_error": "On compounds with a large volume per atom in our tests, it missed measured formation enthalpies by 0.06 eV per atom and volumes by 1.7% on average. Its competing phases and elements may have used any of our builds. Put on one zero, their energies agreed within 0.13 meV per atom in nine of ten, but about one magnetic run in fifty ended in another state."}}, "run_times": {"relaxation_and_ground_state": ["The learned potential PET-MAD, first guess at the structure, which DFT may not use (8 atoms): 11 s on 4 vCPUs (AMD EPYC).", "r²SCAN+rVV10 single point (8 atoms, 36 k-points, spin-polarised): 7.4 min on 4 vCPUs (Intel Xeon).", "r²SCAN+rVV10 single point, 22 runs (spin-polarised): from 22 s (8 atoms, 200 k-points, light settings) to 3.3 min (32 atoms, 50 k-points, light settings) on 16 vCPUs, summing to 28 min.", "r²SCAN+rVV10 relaxation, 4 runs (spin-polarised): from 2.4 min (8 atoms, 168 k-points, 7 steps) to 6.7 min (16 atoms, 216 k-points, 4 steps) on 16 vCPUs, summing to 19 min.", "r²SCAN+rVV10 single point (8 atoms, 200 k-points, light settings): 16 s on 4 vCPUs (Intel Xeon).", "r²SCAN+rVV10 single point with band energies, 3 runs (8 atoms, 432 k-points, spin-polarised): from 82 s (bands at 54 k-points) to 2.3 min (bands at 145 k-points) on 16 vCPUs, summing to 5.1 min.", "r²SCAN+rVV10 single point with band energies (8 atoms, 54 k-points, bands at 13 k-points, spin-polarised): 1.8 min on 4 vCPUs (Intel Xeon).", "r²SCAN+rVV10+SOC single point with band energies (8 atoms, 54 k-points, bands at 13 k-points): 62 s on 16 vCPUs (AMD EPYC).", "Together these used 15 vCPU-hours."]}}